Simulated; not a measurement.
{"material": "amorphous SiO₂/largely crystalline HfO₂ with an oxide layer of 75% C and 25% Lu", "family": "dipole layers between amorphous silica and largely crystalline hafnia", "design": {"dopant": "Lu", "codopant": "C", "share": 75}, "added_cations_1e14_per_cm2": {"C": 5.44, "Lu": 1.81}, "method": "Learned potentials made this structure. NEP89 quenched the two films, and PET-MAD relaxed them, and then, with every mass set to 25 u, melted the middle of the stack at 5000 K, held it at 3200 K for 4.5 ps, cooled it to 1400 K in 9 ps and then to 100 K, and relaxed it. r²SCAN at 500 eV (PAW, Γ point, dipole correction) then relaxed it for up to 12 steps, towards 0.12 eV/Å. Atoms tagged 0 stayed where the potentials put them, and those tagged 2 moved as one body. The undoped stacks' and crystalline oxides' values were calculated beforehand in the DFT code, with the same PAW files. A threshold shift is the vacuum step of a blank, which is the same stack with a layer of HfO₂, less this stack's. In trials with C alone, no chain of bonds joined the silica to the hafnia in 12 of 16 cells. The shift of such a cell is that of two separate faces with the oxide between them, and not of a bonded gate stack. About half of the carbon was free CO₂.", "check_against_measurements": "This method missed its check: for six elements, differences between mean shifts were 0.32 V off, where 0.25 was allowed and predicting no change gives 0.44. That supports a large change's direction, and not its size. The other quantities are unchecked. No measured shift was compared for C. No measured shift was compared for Lu.", "limits": "There is no silicon channel, gate metal or fixed charge, and the layer was put at the interface by hand. The potentials have no explicit long-range electrostatics. PET-MAD's energies favour large dipoles more than r²SCAN's do, so it probably exaggerates differences between layers. The slab's free faces can set its gap. The melt's height is fixed by an assumed volume for each oxide, which the added thickness mostly repeats.", "note": "This is one small glass. Its step scatters from glass to glass by 0.6 to 1.2 V, depending on the layer, so only the mean of many is a prediction. A state's shares are as the DFT code divides it among the atoms, and another division would give other shares.", "zero_of_the_shifts": "The blank only adds HfO₂ to HfO₂, which should shift nothing, yet its vacuum step lies 0.26 ± 0.05 V from that of the stack with no layer, for an unknown cause. So the zero of these shifts is unsure by about that much, and those from the blank were mostly more negative than the measured ones.", "threshold_shift_of_all_cells_V": {"mean": -0.466, "standard_error": 0.112, "cells": 119, "mean_from_the_stack_with_no_layer": -0.196}, "r2SCAN": {"vacuum_step_hafnia_less_silica_eV": -1.638, "slab_gap_eV": 4.06, "highest_filled_state_shares": {"O": 0.92, "Si": 0.03, "Hf": 0.01, "C": 0.0, "Lu": 0.03}, "lowest_empty_state_shares": {"O": 0.41, "Si": 0.0, "Hf": 0.59, "C": 0.0, "Lu": 0.0}, "threshold_shift_V": -0.139, "largest_force_left_eV_per_angstrom": 1.291, "dopants": {"C": {"effective_coordination_number": 2.45, "oxygen_bond_angstrom": 1.223, "share_of_its_oxygens_on_Si": 0.13, "share_of_its_oxygens_on_Hf": 0.33}, "Lu": {"effective_coordination_number": 5.73, "oxygen_bond_angstrom": 2.253, "share_of_its_oxygens_on_Si": 0.08, "share_of_its_oxygens_on_Hf": 0.75}}, "Si_O_Si_bridges": 45, "oxygens_on_one_Si": 6, "O_O_bonds": 0}, "structure_from_the_learned_potentials": {"cell_angstrom": [10.5, 10.5, 30.0], "elements": "O O Si O Si Si Si O O O O Si O O O O O O O Si O Si O Si O Si Si O O Si O Si O O O O O Si O O Si O Si Si O O Si O O O O Si Si O O O Si O Si O O O O O O O O Si O Si Si O O O O O Hf O O Hf Hf Hf O O Hf O O O O O Hf O O Hf Hf Hf Hf O O O O O Hf O Hf O O O Hf O O O O O O O Hf Hf Hf Hf Hf O Hf Hf O O O O O O Hf O O Hf O O O Hf O O Hf O O O C O C O O Lu O O C O C Lu O O C O C O O O O O O", "tags": "10101110010010010110101010010010010000111011101000000100111001110110001011212111111121122221121212111121122121122222111111212111111121111221111111111111111111111111111", "positions_angstrom": [[3.72, 1.281, 9.851], [4.858, 1.587, 7.479], [4.942, 6.774, 9.393], [4.294, 5.002, 6.557], [0.316, 2.732, 11.308], [3.334, 1.877, 11.334], [2.154, 5.893, 15.434], [9.667, 4.363, 5.962], [8.791, 8.791, 8.105], [9.999, 10.267, 15.366], [9.619, 6.216, 7.625], [8.195, 3.984, 6.583], [4.328, 5.747, 10.48], [8.882, 0.385, 5.01], [7.023, 5.058, 6.226], [10.332, 3.397, 9.896], [2.601, 3.229, 5.746], [6.402, 9.402, 12.372], [7.848, 2.781, 10.442], [2.325, 1.642, 5.847], [1.169, 5.228, 14.325], [7.65, 1.052, 5.856], [4.633, 5.0, 13.184], [9.894, 7.629, 8.361], [5.284, 7.344, 12.889], [5.708, 5.776, 6.814], [1.197, 8.036, 6.086], [10.283, 6.347, 12.274], [0.794, 8.129, 7.683], [0.125, 5.529, 6.531], [5.734, 7.868, 10.3], [8.999, 10.402, 8.111], [2.305, 1.253, 7.45], [4.035, 3.321, 11.417], [0.942, 1.291, 5.104], [7.701, 0.554, 7.408], [5.988, 5.991, 8.402], [3.509, 1.893, 8.356], [7.249, 0.767, 11.73], [7.824, 7.252, 11.791], [3.832, 4.874, 11.761], [0.524, 9.231, 5.233], [6.331, 7.87, 11.809], [4.836, 6.354, 14.091], [0.193, 3.82, 12.479], [8.339, 3.732, 8.179], [0.882, 5.249, 12.751], [3.242, 3.494, 8.366], [4.696, 9.592, 6.922], [5.389, 7.23, 6.153], [7.774, 2.646, 5.803], [4.857, 0.524, 6.221], [4.173, 8.086, 6.83], [8.577, 5.289, 10.397], [3.883, 7.493, 8.324], [3.593, 0.827, 5.238], [8.777, 3.87, 9.696], [2.863, 4.802, 16.405], [9.157, 6.606, 11.133], [1.544, 5.079, 7.191], [6.196, 0.616, 5.323], [1.752, 2.111, 11.176], [6.542, 9.256, 16.071], [9.924, 7.454, 9.974], [0.556, 6.672, 5.465], [8.954, 0.433, 9.628], [2.276, 5.329, 11.935], [10.387, 0.167, 5.59], [2.803, 8.039, 5.969], [2.924, 4.26, 6.961], [8.482, 1.362, 10.855], [10.269, 0.291, 7.201], [4.989, 2.816, 21.755], [8.531, 0.848, 22.117], [6.063, 4.515, 23.166], [4.999, 9.789, 21.82], [1.788, 6.261, 24.143], [5.003, 6.267, 21.736], [9.503, 9.784, 19.302], [1.461, 6.41, 20.351], [6.23, 7.125, 17.197], [3.348, 0.41, 14.597], [4.787, 3.087, 18.283], [8.529, 8.146, 22.141], [9.473, 1.012, 23.92], [2.563, 10.064, 18.412], [0.685, 0.976, 20.651], [6.062, 1.014, 23.173], [8.259, 2.762, 24.267], [3.118, 8.013, 24.104], [6.951, 6.267, 22.548], [5.256, 5.718, 18.082], [2.428, 6.521, 18.639], [1.788, 9.758, 24.146], [4.061, 7.979, 22.324], [6.952, 2.763, 22.548], [1.372, 2.97, 20.454], [8.257, 6.256, 24.263], [3.44, 8.385, 20.398], [7.618, 6.301, 20.63], [4.896, 8.343, 18.058], [9.874, 2.879, 19.781], [9.475, 4.513, 23.908], [3.537, 0.784, 20.321], [6.693, 2.515, 18.661], [3.114, 1.01, 24.094], [0.037, 2.754, 23.204], [9.801, 2.56, 15.047], [6.952, 9.764, 22.551], [8.452, 4.357, 22.112], [2.503, 6.389, 22.239], [8.257, 9.758, 24.273], [0.036, 6.26, 23.207], [0.036, 9.758, 23.216], [6.061, 8.014, 23.175], [0.748, 4.508, 24.98], [4.028, 4.545, 22.212], [4.069, 1.08, 22.306], [3.511, 1.439, 18.135], [8.954, 4.749, 20.081], [3.548, 4.775, 18.272], [9.938, 6.391, 19.432], [9.474, 8.013, 23.916], [8.81, 7.995, 20.038], [3.116, 4.514, 24.092], [0.633, 8.231, 20.65], [2.169, 2.862, 18.636], [2.53, 9.831, 22.304], [3.36, 6.727, 14.66], [3.043, 4.582, 20.375], [5.077, 9.578, 19.635], [7.73, 4.174, 18.606], [0.748, 1.013, 24.99], [9.102, 1.081, 20.12], [6.989, 9.383, 20.428], [4.313, 9.236, 15.585], [7.258, 2.263, 20.53], [1.787, 2.759, 24.141], [0.747, 8.007, 24.988], [5.427, 0.646, 18.456], [1.825, 9.829, 20.34], [0.502, 4.717, 20.913], [8.149, 1.187, 18.184], [2.495, 2.713, 22.234], [7.517, 10.1, 12.319], [5.526, 0.364, 14.849], [5.525, 9.788, 15.521], [10.279, 4.562, 17.091], [5.865, 6.465, 15.322], [2.678, 8.279, 17.178], [3.568, 1.001, 12.681], [1.194, 9.95, 9.844], [1.776, 9.317, 10.619], [8.6, 9.749, 12.697], [0.295, 2.14, 14.65], [8.676, 9.812, 17.249], [1.727, 9.742, 15.363], [3.343, 1.49, 16.165], [9.443, 5.235, 16.665], [8.586, 5.894, 16.238], [0.519, 9.757, 15.898], [2.366, 8.701, 11.406], [7.874, 7.973, 18.121], [1.358, 7.004, 16.219], [0.394, 9.239, 17.068], [1.317, 1.746, 14.25], [9.791, 1.575, 11.762]]}, "structure_after_r2SCAN": {"cell_angstrom": [10.5, 10.5, 30.0], "elements": "O O Si O Si Si Si O O O O Si O O O O O O O Si O Si O Si O Si Si O O Si O Si O O O O O Si O O Si O Si Si O O Si O O O O Si Si O O O Si O Si O O O O O O O O Si O Si Si O O O O O Hf O O Hf Hf Hf O O Hf O O O O O Hf O O Hf Hf Hf Hf O O O O O Hf O Hf O O O Hf O O O O O O O Hf Hf Hf Hf Hf O Hf Hf O O O O O O Hf O O Hf O O O Hf O O Hf O O O C O C O O Lu O O C O C Lu O O C O C O O O O O O", "tags": "10101110010010010110101010010010010000111011101000000100111001110110001011212111111121122221121212111121122121122222111111212111111121111221111111111111111111111111111", "positions_angstrom": [[3.746, 1.26, 9.827], [4.858, 1.587, 7.479], [4.947, 6.778, 9.38], [4.294, 5.002, 6.557], [0.334, 2.795, 11.23], [3.341, 1.928, 11.258], [2.191, 6.241, 15.137], [9.667, 4.363, 5.962], [8.791, 8.791, 8.105], [9.853, 10.887, 15.48], [9.619, 6.216, 7.625], [8.195, 3.984, 6.583], [4.327, 5.755, 10.45], [8.882, 0.385, 5.01], [7.023, 5.058, 6.226], [10.322, 3.484, 9.846], [2.601, 3.229, 5.746], [6.314, 9.574, 12.055], [7.897, 2.827, 10.484], [2.325, 1.642, 5.847], [1.188, 5.333, 14.234], [7.65, 1.052, 5.856], [4.695, 5.045, 13.12], [9.894, 7.629, 8.361], [5.665, 7.332, 12.919], [5.708, 5.776, 6.814], [1.197, 8.036, 6.086], [10.328, 6.39, 12.214], [0.794, 8.129, 7.683], [0.125, 5.529, 6.531], [5.765, 7.86, 10.257], [8.999, 10.402, 8.111], [2.305, 1.253, 7.45], [4.147, 3.31, 11.393], [0.942, 1.291, 5.104], [7.701, 0.554, 7.408], [5.988, 5.991, 8.402], [3.509, 1.893, 8.356], [7.37, 0.936, 11.92], [7.996, 7.548, 11.656], [3.873, 4.861, 11.723], [0.524, 9.231, 5.233], [6.444, 7.983, 11.714], [4.873, 6.426, 13.988], [0.136, 3.865, 12.413], [8.339, 3.732, 8.179], [0.899, 5.264, 12.668], [3.242, 3.494, 8.366], [4.696, 9.592, 6.922], [5.389, 7.23, 6.153], [7.774, 2.646, 5.803], [4.857, 0.524, 6.221], [4.173, 8.086, 6.83], [8.552, 5.376, 10.375], [3.883, 7.493, 8.324], [3.593, 0.827, 5.238], [8.764, 3.935, 9.694], [2.892, 5.287, 16.236], [9.217, 6.676, 11.081], [1.544, 5.079, 7.191], [6.196, 0.616, 5.323], [1.807, 2.313, 11.015], [6.272, 9.439, 15.942], [10.055, 7.465, 9.945], [0.556, 6.672, 5.465], [8.894, 0.406, 9.646], [2.291, 5.228, 11.854], [10.387, 0.167, 5.59], [2.803, 8.039, 5.969], [2.924, 4.26, 6.961], [8.507, 1.387, 10.872], [10.269, 0.291, 7.201], [4.644, 3.305, 21.53], [8.171, 1.363, 21.885], [5.711, 5.009, 22.943], [4.657, 10.282, 21.587], [1.436, 6.755, 23.92], [4.653, 6.761, 21.522], [9.192, 10.26, 19.073], [1.102, 6.84, 20.164], [5.968, 7.43, 17.17], [3.125, 0.679, 14.536], [4.488, 3.528, 18.11], [8.181, 8.636, 21.929], [9.121, 1.506, 23.698], [2.186, 10.545, 18.194], [0.318, 1.444, 20.459], [5.71, 1.508, 22.95], [7.907, 3.256, 24.044], [2.766, 8.507, 23.881], [6.599, 6.761, 22.325], [4.968, 6.16, 18.219], [2.048, 6.921, 18.443], [1.436, 10.252, 23.923], [3.706, 8.475, 22.108], [6.6, 3.257, 22.325], [1.035, 3.42, 20.237], [7.905, 6.751, 24.04], [3.09, 8.878, 20.167], [7.305, 6.778, 20.426], [4.617, 8.728, 17.916], [9.554, 3.343, 19.518], [9.123, 5.007, 23.685], [3.136, 1.297, 20.117], [6.412, 3.037, 18.385], [2.762, 1.504, 23.871], [-0.315, 3.248, 22.982], [9.861, 3.072, 15.044], [6.6, 10.258, 22.328], [8.101, 4.837, 21.897], [2.156, 6.883, 22.029], [7.905, 10.252, 24.051], [-0.316, 6.754, 22.984], [-0.316, 10.252, 22.993], [5.709, 8.508, 22.952], [0.396, 5.002, 24.758], [3.692, 5.034, 22.019], [3.714, 1.573, 22.085], [3.209, 1.89, 17.963], [8.612, 5.196, 19.851], [3.271, 5.208, 18.162], [9.624, 6.836, 19.245], [9.122, 8.507, 23.694], [8.547, 8.46, 19.856], [2.764, 5.008, 23.87], [0.288, 8.692, 20.45], [1.871, 3.34, 18.433], [2.189, 10.31, 22.086], [3.346, 6.906, 14.182], [2.676, 5.053, 20.211], [4.787, 10.018, 19.431], [7.444, 4.7, 18.292], [0.396, 1.507, 24.767], [8.761, 1.56, 19.887], [6.687, 9.888, 20.222], [4.058, 9.459, 15.44], [6.954, 2.846, 20.27], [1.435, 3.254, 23.918], [0.395, 8.501, 24.765], [5.106, 1.085, 18.292], [1.473, 10.305, 20.123], [0.146, 5.151, 20.73], [7.81, 1.632, 17.958], [2.15, 3.198, 22.027], [7.324, 10.274, 12.573], [5.315, 0.591, 14.742], [5.276, 10.0, 15.381], [10.235, 5.182, 16.971], [5.65, 6.53, 15.398], [2.398, 8.639, 17.109], [3.427, 1.02, 12.586], [1.381, 9.867, 10.069], [2.017, 9.14, 10.714], [8.07, 9.928, 13.465], [0.266, 2.534, 14.586], [8.331, 10.224, 17.045], [1.496, 10.14, 15.395], [3.177, 1.89, 15.991], [9.495, 5.906, 16.447], [8.725, 6.605, 15.921], [0.285, 10.135, 15.9], [2.65, 8.424, 11.376], [7.594, 8.358, 17.988], [1.408, 7.444, 15.771], [0.051, 9.352, 16.896], [1.208, 2.03, 14.096], [9.908, 1.545, 11.662]]}, "run_times": ["melt and quench of 2 cells with the learned potential PET-MAD, 64 runs (167 atoms): 2,391 to 5,762 s each on 4 vCPUs (AMD EPYC, Intel Xeon).", "r²SCAN relaxation, 122 runs (167 atoms): 195 to 1,183 s each on 16 vCPUs (AMD EPYC, Intel Xeon).", "HSE06 single point, 4 runs (167 atoms): 502 to 599 s each on 16 vCPUs (AMD EPYC).", "r²SCAN relaxation (167 atoms): 534 s on 16 vCPUs (AMD EPYC)."]}